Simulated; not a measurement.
{"formula": "La2Ru", "space_group": "Pnma", "property": "orbital make-up of the electronic states", "method": {"name": "r²SCAN, with Löwdin's projections of the states", "program": "our DFT code", "known_error": "In our tests on 61 crystals, our DFT code and VASP agreed within 0.05 eV on a centre and 1 point on a share nine times in ten, but another choice of orbitals often changes a share by 10 to 60% of itself, and typically moves a centre by 0.1 eV, or by 0.3 for an early metal's d and 0.7 for a metal's p."}, "notes": ["Our DFT code projects the states on free atoms' orbitals, made orthogonal by Löwdin's method, and our own script averages over energy, so counts and shares are approximate.", "A shell's centre is the mean energy of the middle 80% of its filled states, over all its element's atoms, and its marks are the means around their 10% and 90% points. Its count includes its share of the bonds, so a formally empty shell has one too.", "Energies are from the Fermi level, and states are counted down to −12 eV, or −17 for La 5d. A shell may have gaps between its marks, so its centre is a mean and needn't be a level. Weight in a distant band can pull a mark far out, and the centre too.", "Densities of states are of both spins, and are converged to about 5%, except beside narrow peaks and in dips. Those at the Fermi level are averaged over about 0.1 eV, so beside a steep edge they take in its tail.", "The rest of the states lies in shells that aren't named, such as most elements' outer s, or in no orbital, as between the atoms. Most metals' empty p shells aren't projected on, so their neighbours' counts and shares take in part of that weight.", "The d shell of La is wide enough to take in part of the neighbours' states, so its weight in the filled states and at the Fermi level can be too high.", "The f shell of La is empty in the free atom, so its count is mixed in from other states, and its weight in the filled states and at the Fermi level depends much on the projection."], "structure": {"cell": {"a": 7.353, "b": 5.387, "c": 8.454}, "sites": [["La", "4c", 0.033, 0.25, 0.1563], ["La", "4c", 0.1243, 0.25, 0.6068], ["Ru", "4c", 0.2455, 0.25, 0.9333]], "relaxed_in": "r²SCAN", "starting_structure": "a calculated one from the Open Quantum Materials Database"}, "values": {"filled_shells": {"La 5d": {"electrons_per_atom": 2.2, "centre_eV": -1.74, "lower_mark_eV": -2.8, "upper_mark_eV": -0.4}, "La 4f": {"electrons_per_atom": 0.2, "centre_eV": -1.77, "lower_mark_eV": -2.6, "upper_mark_eV": -0.5}, "Ru 4d": {"electrons_per_atom": 7.3, "centre_eV": -2.02, "lower_mark_eV": -2.7, "upper_mark_eV": -1.2}}, "states_at_the_fermi_level_per_eV_per_atom": 0.61, "mean_states_per_eV_per_atom_in_ranges_from_the_fermi_level": {"−1.5 to 0 eV": 0.87, "−0.3 to 0 eV": 0.66, "0 to 0.3 eV": 0.63, "0 to 1.5 eV": 0.89}, "shares_at_the_fermi_level_percent": {"La 5d": 62, "Ru 4d": 15, "La 4f": 5, "the rest": 19}, "states_at_the_fermi_level_per_eV_per_atom_of_its_element": {"La 5d": 0.56, "La 4f": 0.042, "Ru 4d": 0.27}}, "ground_state": {"method": "r²SCAN", "program": "our DFT code", "energy_above_hull_meV_per_atom": 0, "magnetic_order": "none"}, "notes_on_the_results": {"notes": ["Within 1.5 eV of the Fermi level the density of states, per eV and atom and averaged over about 0.1 eV, is highest (2.17) at the lower end of that range. Within 1.5 eV of the Fermi level it is lowest (0.39) at −0.95 eV."]}, "run_times": {"this_property": ["Our DFT code, r²SCAN single point with density of states (12 atoms, 175 k-points, 864-point k-mesh for the density of states): 50 s on 16 vCPUs (AMD EPYC)."]}}